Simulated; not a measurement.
{"formula": "BaAgSb", "space_group": "P-6m2", "property": "infrared spectrum", "method": {"name": "r²SCAN+rVV10, from the harmonic vibrations at Γ and the Born charges, with the response to a field in r²SCAN", "program": "dft", "known_error": "In our tests of r²SCAN on 200 measured infrared and Raman lines of 41 crystals, half of the frequencies were within 1.6% and nine in ten within 7%, soft ones worst, but no intensity was compared with a measurement."}, "notes": ["By symmetry, the optical modes are 3A1′ + 3E″, seen in Raman spectra alone; 5A2″, seen in infrared spectra alone; and 5E′, seen in both Raman and infrared spectra.", "Only a few kinds of bond are examined in naming a mode's motion, so it may also stretch others.", "The lines are at their harmonic, transverse frequencies. Stability away from Γ wasn't calculated. Intensities are areas, averaged over directions and for a mole of the formula as it's written. A relative one has the largest as 100, and is null where symmetry forbids the line. Brackets give the direction of the field that is absorbed. Only the main shares of the kinetic energy are given.", "The remaining notes are on the crystal's structure and ground state.", "With spin–orbit coupling a gap in r²SCAN+rVV10 is usually too narrow, so it needn't be nearer the real one than the gap without."], "caution": "Some of these results are doubtful; see the notes after them.", "structure": {"cell": {"a": 4.827, "c": 13.933}, "sites": [["Ba", "1a", 0, 0, 0], ["Ba", "2g", 0, 0, 0.3345], ["Ag", "1d", "1/3", "2/3", 0.5], ["Ag", "2i", "2/3", "1/3", 0.167], ["Sb", "1f", "2/3", "1/3", 0.5], ["Sb", "2h", "1/3", "2/3", 0.1696]], "relaxed_in": "r²SCAN+rVV10", "starting_structure": "a calculated one from the Alexandria database"}, "values": {"infrared_active_lines": 10, "strongest_line_cm-1": null}, "ground_state": {"method": "r²SCAN+rVV10", "program": "dft", "energy_above_hull_meV_per_atom": 11, "magnetic_order": "none"}, "notes_on_the_results": {"notes": ["In r²SCAN+rVV10 the gap is only 0.27 eV, under the 0.3 eV that we ask of an infrared spectrum. So the spectrum's numbers are only as calculated, and none but the number of lines counts as a value.", "The Born charges, as means over directions and each element's atoms, are 2.60 for Ba, 0.57 for Ag and −3.16 for Sb. A line's dipole needn't follow from the mean Born charges, since their principal values run from 2.18 to 3.33 for Ba and from −0.45 to 1.04 for Ag.", "Spin–orbit coupling more than halves the gap in r²SCAN+rVV10, so these values, which leave it out, may be far off.", "The remaining notes are on the crystal's structure and ground state.", "The crystal lies 11 meV per atom above another structure of this formula, one from the Materials Project in space group P6_3/mmc.", "In r²SCAN+rVV10, a gap as narrow as this crystal's is often half the real one, or less."]}, "run_times": {"this_property": ["r²SCAN+rVV10 finite-difference Γ-point phonons with their ground state (9 atoms, 192 k-points): 2.2 min on 16 vCPUs (AMD EPYC).", "r²SCAN DFPT permittivity and Born charges with their ground state (9 atoms, 192 k-points, 300-point k-mesh for the density and further k-points of its own for the field's response): 2.6 min on 16 vCPUs (Intel Xeon).", "Together these used 78 vCPU-minutes."]}}